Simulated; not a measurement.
{"formula": "CaTi3(BO3)4", "space_group": "C2", "property": "orbital make-up of the electronic states", "method": {"name": "r²SCAN+U (U = 1.4 eV on Ti), with Löwdin's projections of the states", "program": "our DFT code", "known_error": "In our tests on eleven compounds of Cr to Ni, VASP's U, which acts on other orbitals than our DFT code's, gave the d states 1 to 9 points more of the valence edge, in one made the lowest empty state another band's, and moved the d states' centre up by up to 0.4 eV and the anion's p down by up to 0.6 in the five where those were compared, while another choice of orbitals often changes a share by 10 to 60% of itself."}, "notes": ["Our DFT code projects the states on free atoms' orbitals, made orthogonal by Löwdin's method, and our own script averages over energy, so counts and shares are approximate.", "A shell's centre is the mean energy of the middle 80% of its filled states, over all its element's atoms, and its marks are the means around their 10% and 90% points. Its count includes its share of the bonds, so a formally empty shell has one too.", "What a shell has below the lowest energy that is counted, as in the 2s bands of N, O and F, is left out, so its count can be short.", "Energies are from the valence-band top, and states are counted down to −12 eV. A shell may have gaps between its marks, so its centre is a mean and needn't be a level. Weight in a distant band can pull a mark far out, and the centre too.", "The U lowers the filled states of the shell that it acts on and raises the empty ones, so these figures depend on its size.", "The shares of the highest filled and the lowest empty state are means over any states that are degenerate with them. Those within 0.3 eV can differ, since a flatter band nearby can outweigh that state.", "The rest of the states lies in shells that aren't named, such as most elements' outer s, or in no orbital, as between the atoms. Most metals' empty p shells aren't projected on, so their neighbours' counts and shares take in part of that weight.", "The empty d shell of Ca is projected on for the shares, and not for the counts.", "The d shell of Ca is wide enough to take in part of the neighbours' states, so its weight in the filled states can be too high.", "The remaining notes are on the crystal's structure and ground state.", "r²SCAN+U can choose the wrong magnetic order, or give one to a crystal that really has none.", "A U can give moments to a compound with one d electron that really has none, as it does the metal SrVO₃, and VO₂, whose ions really pair.", "With a U, an order of the d orbitals can distort a crystal far more than it really does."], "caution": "The crystal's structure or ground state is in some doubt; see the notes after the results.", "structure": {"cell": {"a": 7.598, "b": 9.569, "c": 6.117, "beta": 112.7}, "sites": [["Ca", "2a", 0, 0, 0], ["Ti", "2a", 0, 0.4435, 0], ["Ti", "4c", 0.2248, 0.7671, 0.5489], ["B", "2b", 0, 0.0457, 0.5], ["B", "2b", 0, 0.4917, 0.5], ["B", "4c", 0.2197, 0.72, 0.0553], ["O", "2b", 0, 0.6331, 0.5], ["O", "2b", 0, 0.9013, 0.5], ["O", "4c", 0.0592, 0.4198, 0.3442], ["O", "4c", 0.0865, 0.1126, 0.3708], ["O", "4c", 0.1702, 0.7973, 0.2076], ["O", "4c", 0.193, 0.5763, 0.0296], ["O", "4c", 0.1973, 0.2854, 0.0829]], "relaxed_in": "r²SCAN+U (U = 1.4 eV on Ti)", "starting_structure": "a calculated one from the Alexandria database"}, "values": {"filled_shells": {"Ti 3d": {"electrons_per_atom": 2.0, "centre_eV": -4.36, "lower_mark_eV": -8.4, "upper_mark_eV": 0.0}, "B 2p": {"electrons_per_atom": 1.0, "centre_eV": -7.15, "lower_mark_eV": -8.2, "upper_mark_eV": -5.3}, "O 2p": {"electrons_per_atom": 5.0, "centre_eV": -5.47, "lower_mark_eV": -8.5, "upper_mark_eV": -3.3}}, "shares_within_0.3_eV_of_the_valence_band_top_percent": {"Ti 3d": 83, "O 2p": 13, "B 2p": 1, "the rest": 2}, "shares_within_0.3_eV_of_the_conduction_band_bottom_percent": {"Ti 3d": 84, "O 2p": 11, "B 2p": 2, "the rest": 3}, "shares_of_the_highest_filled_state_percent": {"Ti 3d": 83, "O 2p": 14, "B 2p": 1, "the rest": 2}, "shares_of_the_lowest_empty_state_percent": {"Ti 3d": 84, "O 2p": 10, "B 2p": 3, "the rest": 2}}, "ground_state": {"method": "r²SCAN+U", "program": "our DFT code", "energy_above_hull_meV_per_atom": 13, "magnetic_order": "antiferromagnetic", "kind_of_order_is_decided_in_this_method": false}, "notes_on_the_results": {"notes": ["The remaining notes are on the crystal's structure and ground state.", "The crystal's relaxation began in space group R32 with 20 atoms in the primitive cell, and didn't keep that symmetry.", "Against the structure on which the magnetic orders were first compared, the lowest one's relaxation shifts atoms by up to 0.10 Å.", "The electrons with a U may settle in several states, and this is the lowest that a search found in this cell."]}, "run_times": {"this_property": ["Our DFT code, r²SCAN+U single point with density of states, 2 runs (40 atoms, 75 k-points, 500-point k-mesh for the density of states, spin-polarised): 11 to 12 min each on 16 vCPUs (AMD EPYC).", "Of these, the runs added for the analysis of the shells (methods run: r²SCAN+U) used 2.9 vCPU-hours.", "Of these, the runs added for the analysis of the band edges (methods run: r²SCAN+U) used 3.2 vCPU-hours.", "A calculation may also rest on runs that weren't added for it."]}}